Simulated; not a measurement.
{"formula": "AgScCr2O8", "space_group": "I-4m2", "property": "Raman spectrum", "method": {"name": "harmonic modes at Γ, from force constants, Born charges and Raman tensors by perturbation theory in r²SCAN, with Placzek's formula for a powder's areas at 532 nm and 300 K, off resonance", "program": "The DFT code, with our own scripts for the modes, their symmetries and their areas", "known_error": "In our tests on 40 insulators, half of 110 measured Raman lines were met within 1.4%, and nine in ten within 7%; the line of largest area was the one that is measured strongest in 8 of 10 crystals (whose spectra we took from memory), and no efficiency was set against a measured one."}, "notes": ["Strongest means of largest area. Widths aren't calculated, and a narrow line may stand taller.", "Only a few kinds of bond are examined in naming a mode's motion, so it may also stretch others.", "Stability away from Γ wasn't calculated."], "caution": "Some of these results are doubtful; see the notes after them.", "values": {"lines_allowed_by_symmetry": 22, "strongest_line_cm-1": 911, "strongest_line_percent_of_area": 29, "strongest_line_efficiency_1e-9_per_cm_per_sr": 3900, "total_efficiency_1e-9_per_cm_per_sr": 14000, "lines": [{"frequency_cm-1": 94, "symmetry": "E", "area_percent_of_strongest": 6, "kinetic_energy_and_motion": "Ag 47%, O 27%, Cr 18%"}, {"frequency_cm-1": 110, "symmetry": "B2", "area_percent_of_strongest": 42, "kinetic_energy_and_motion": "Ag 61%, Sc 17%"}, {"frequency_cm-1": 116, "symmetry": "E", "area_percent_of_strongest": 1, "kinetic_energy_and_motion": "O 93%; turns CrO₄ groups"}, {"frequency_cm-1": 153, "symmetry": "B2", "area_percent_of_strongest": 1, "kinetic_energy_and_motion": "Sc 65%, O 29%; stretches Sc–O"}, {"frequency_cm-1": 178, "symmetry": "E", "area_percent_of_strongest": 2, "kinetic_energy_and_motion": "Sc 46%, Cr 23%, O 22%"}, {"frequency_cm-1": 200, "symmetry": "B2", "area_percent_of_strongest": 3, "kinetic_energy_and_motion": "Cr 53%, O 40%; shifts CrO₄ groups"}, {"frequency_cm-1": 215, "symmetry": "E", "area_percent_of_strongest": 16, "kinetic_energy_and_motion": "O 42%, Sc 31%, Cr 21%; stretches Sc–O"}, {"frequency_cm-1": 219, "symmetry": "E", "area_percent_of_strongest": 15, "kinetic_energy_and_motion": "O 88%; turns CrO₄ groups"}, {"frequency_cm-1": 303, "symmetry": "B1", "area_percent_of_strongest": 10, "kinetic_energy_and_motion": "O 100%; bends CrO₄ groups"}, {"frequency_cm-1": 346, "symmetry": "E", "area_percent_of_strongest": 5, "kinetic_energy_and_motion": "O 77%, Cr 23%; bends CrO₄ groups"}, {"frequency_cm-1": 360, "symmetry": "A1", "area_percent_of_strongest": 19, "kinetic_energy_and_motion": "O 100%; bends CrO₄ groups"}, {"frequency_cm-1": 365, "symmetry": "B2", "area_percent_of_strongest": 1, "kinetic_energy_and_motion": "O 85%; bends CrO₄ groups"}, {"frequency_cm-1": 373, "symmetry": "B1", "area_percent_of_strongest": "<1", "kinetic_energy_and_motion": "O 100%; bends CrO₄ groups"}, {"frequency_cm-1": 400, "symmetry": "E", "area_percent_of_strongest": 7, "kinetic_energy_and_motion": "O 83%, Cr 17%; bends CrO₄ groups"}, {"frequency_cm-1": 434, "symmetry": "A1", "area_percent_of_strongest": 2, "kinetic_energy_and_motion": "O 100%; bends CrO₄ groups"}, {"frequency_cm-1": 471, "symmetry": "B2", "area_percent_of_strongest": 6, "kinetic_energy_and_motion": "O 74%, Cr 23%; bends CrO₄ groups"}, {"frequency_cm-1": 842, "symmetry": "B2", "area_percent_of_strongest": 13, "kinetic_energy_and_motion": "O 66%, Cr 34%; stretches Cr–O antisymmetrically"}, {"frequency_cm-1": 848, "symmetry": "E", "area_percent_of_strongest": 4, "kinetic_energy_and_motion": "O 66%, Cr 34%; stretches Cr–O antisymmetrically"}, {"frequency_cm-1": 873, "symmetry": "A1", "area_percent_of_strongest": 79, "kinetic_energy_and_motion": "O 100%; stretches Cr–O symmetrically"}, {"frequency_cm-1": 894, "symmetry": "B2", "area_percent_of_strongest": "<1", "kinetic_energy_and_motion": "O 63%, Cr 36%; stretches Cr–O antisymmetrically"}, {"frequency_cm-1": 904, "symmetry": "E", "area_percent_of_strongest": 11, "kinetic_energy_and_motion": "O 69%, Cr 31%; stretches Cr–O antisymmetrically"}, {"frequency_cm-1": 911, "symmetry": "A1", "area_percent_of_strongest": 100, "kinetic_energy_and_motion": "O 100%; stretches Cr–O symmetrically"}], "optical_modes_by_where_symmetry_allows_them": {"Raman": "4A1 + 2B1", "Raman and infrared": "7B2 + 9E", "neither Raman nor infrared": "2A2"}, "mean_electronic_permittivity": 5.78}, "structure": {"cell": {"a": 6.974, "c": 6.085}, "sites": [["Ag", "2a", 0, 0, 0], ["Sc", "2c", 0, 0.5, 0.25], ["Cr", "2b", 0, 0, 0.5], ["Cr", "2d", 0, 0.5, 0.75], ["O", "8i", 0.1965, 0, 0.6505], ["O", "8i", 0.3209, 0, 0.0729]], "relaxed_in": "r²SCAN", "starting_structure": "a calculated one from the Alexandria database"}, "ground_state": {"method": "r²SCAN", "program": "dft", "energy_above_hull_meV_per_atom": 35, "magnetic_order": "none"}, "notes_on_the_results": {"notes": ["The line at 873 cm⁻¹ is 79% as strong as the strongest, so the calculation's error could make them change places.", "In the vibration at 911 cm⁻¹, with the largest move of an atom taken as 0.1 Å, the first-order changes of length include +0.04 to +0.10 Å for Cr–O (1.65 Å long), −0.10 to −0.01 Å for Sc–O (2.20 to 2.33 Å long, and changing most at 2.20) and −0.03 to 0.00 Å for Ag–O (2.28 to 2.53 Å long, and changing most at 2.28).", "For the three strongest lines, the sites with at least 15% of the kinetic energy are: O1 (87%) in the A1 line at 911 cm⁻¹; O2 (88%) in the A1 line at 873 cm⁻¹; Ag (61%) and Sc (17%) in the B2 line at 110 cm⁻¹. An element's sites are numbered in the structure's order.", "With a least direct gap of only 0.82 eV in r²SCAN, the Raman strengths are rough, and in our test a gap of 1.2 eV gave ZnO the wrong strongest line. They grow fast as a gap narrows, so any error in the gap shows in them, and a laser of 2.33 eV that is near the real gap, or above it, gives other strengths, by resonance.", "Polar modes are given at their transverse frequencies, with only the Raman area that is scattered within about 15 cm⁻¹ of those. Their longitudinal and oblique waves scatter at other frequencies, up to 967 cm⁻¹, and are left out of the lines, the total and the shares.", "The remaining notes are on the crystal's structure and ground state.", "At its size, the gap in r²SCAN is typically 20 to 40% too narrow, by our tests, and can be under half the real one."]}, "run_times": {"this_property": ["r²SCAN DFPT Γ-point phonons, permittivity and Born charges with their ground state (12 atoms, 192 k-points, further k-points of its own for the field's response): 53 s on 16 vCPUs (Intel Xeon).", "r²SCAN DFPT Raman tensors and χ⁽²⁾ with their ground state (12 atoms, 4×4×4 k-mesh, 5×5×5 k-mesh for the density and further k-points of its own for the field's response): 2.2 min on 16 vCPUs (Intel Xeon).", "Together these used 49 vCPU-minutes."]}}